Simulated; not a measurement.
{"film": "amorphous In–Zn oxide (In:Zn = 1:2)", "defect": "a proton", "series": "Protons in whole cells of amorphous In–Ga–Zn oxides, from film to film", "method": "Plane-wave PAW DFT in our DFT code, at the one k-point (¼, ¼, ¼) and at the film's own fixed lattice. r²SCAN found the structures, with the middle of a smooth cutoff at 330 eV in the searches and then at 540 eV. HSE06, DD-PBE0 and HISS are single points at those structures, at 510 eV. DD-PBE0 has 1/ε∞ = 0.249 of exact exchange, by the film's calculated ε∞, and HISS is a double range-separated hybrid. An even number of electrons was relaxed without spin, and then tested for a lower magnetic state in r²SCAN, but not in the hybrids. \"HSE06, relaxed\" has each structure converged again in HSE06. The search alone was at the k-point (½, ½, ½). A site is named by the metals about its O in the perfect film. The proton was relaxed from three starts on every O, and from more on the lower ones, with no anneal of the film. The hydride was relaxed in holes throughout the cell, and again about the lowest. A minimum or a hop wasn't kept if its atoms that move over 0.5 Å are 20 or more, and form a chain across the cell, and so join their own images. A glass can relax for good when it's disturbed. So at low or limiting minima the defect was undone and the film relaxed, and any gain of over 0.05 eV was added back there, and at each minimum that is nearer to that film than to the first. That test can miss a gain, so a low site may still owe some of its depth to one. It can also find a gain that a form hadn't taken, which puts that form too high. At −1, H was also searched throughout the cell as a hydroxyl beside two electrons that metals trap, mostly by drawing two metals together as the O between them made way. That search was at (¼, ¼, ¼), and passed over any form whose undoing left the glass itself lower. Each such form has its own correction for images. It had no hops, so how fast it arises is unknown. Hops between those minima were then tried in rounds, the likeliest to carry the flow first, by nudged elastic bands or from guessed saddles, and each saddle was converged and relaxed down both sides. It gets the lesser of their gains, and lies no lower than either. A converged elastic band also joins its own ends, at its top, and a low one that failed to was run longer, with twice the images. A band can step over a narrow saddle or a gain, or pass through a minimum or a hop that spans the cell, and so may join its ends too low. The search paired only minima whose O lie within 3.5 Å in the perfect film, and tried at most two hops between two O. But the film can shift two O together, so a last stage also allowed pairs whose O lie further apart, and any hop that was guessed to be low. It tried those that were likely to lower the way across, in up to six rounds. The long-range barrier is the top of the lowest way that was found from a site to its own periodic image, over the cell's lowest site, without the zero-point energy. The diffusivity D is that of one defect in equilibrium on the whole periodic network, as the mean of three axes. The search aims at the lowest way in any direction, so D is often that of one channel, which repeats from cell to cell. Rates are from harmonic transition-state theory with quantum modes and no thermal expansion, times Skodje and Truhlar's tunnelling factor for a parabolic barrier. A prefactor is one saddle's rate divided by exp(−barrier/kT), so it includes the zero-point energy, which the barrier leaves out. Every method's rate has r²SCAN's prefactor, in which any other mode within 15 cm⁻¹ of zero counts as 15. The modes are the whole cell's, at the search's settings. A site's share of the time includes its vibrations' free energy, and a rate from the lowest site counts only for that site's share. Only the sites and saddles that matter most were converged at 540 eV, and have their own hybrids and modes. The rest keep the search's energies, moved as those moved on average, though a hybrid can reorder them by a few tenths of an eV. A linear fit of ours, of the hybrids' energies to interatomic distances, then picked any further minima of charge +1 that a hybrid might put under the lowest, and up to three of those were converged too. One was passed over if it lay in another relaxed film, or if its own or a neighbour's undoing showed a gain in r²SCAN, or by that fit one of over half its depth in a hybrid. No value is the fit's. It also picked saddles to converge, where their assumed heights made a hybrid's way across seem too low or too high. A step's free energy is never taken as lower than that of either end. Where unconverged minima more than halved D in that way, the weightiest were converged too. A missed hop would make D too low, and a missed deeper site too high. A real film also has rarer and deeper sites than one cell, and other defects that trap, so fewer defects should move more slowly there. A formation energy has the Fermi level at the same method's conduction edge, with the atoms at rest, counts O from ½O₂ and H from ½H₂, and has Kumagai and Oba's correction for a charge's images, as the mean over the cell's converged structures at that charge. The level is the Fermi level at which the lowest forms that were found at the two charges tie, wherever they lie in the cell. It's counted from that edge, so one in the gap is negative. D at the edge is for the Fermi level at the conduction edge, if the proton freely becomes the cell's lowest hydride or, where that was searched, its lowest hydroxyl beside two trapped electrons, which are assumed not to move. It counts H's own three modes in each. A hydride can in fact hop, which may raise it by several decades where the (+1/−1) level is in the gap, while a lower form at −1 would lower it. In, Ga and Zn count as bonded to O within 2.65, 2.35 and 2.5 Å, and to H within 2.45, 2.2 and 2.25. A bond to O is broken or made if it passes that by 0.15 Å on both sides.", "film's_making": "The film is modelled by 7 cubic, periodic and stoichiometric cells of 156 atoms, with no surface and no hydrogen of their own. A learned potential cooled each from a melt, at 10 K/ps from 1,900 to 700 K, at no pressure. 1 more of this film's cells was dropped for beginning to crystallise. r²SCAN relaxed the cells to zero pressure, though a cube keeps a shear stress of about 1 GPa, and aged them: it put a vacancy (neutral, and +2) or a proton at each O, or a hydride beside each metal atom, relaxed, undid that and relaxed again, and kept any form that was over 0.04 eV lower with no O–O or metal–metal bond. A wider search can still find lower ones. A sputtered or ALD film isn't made so, and its structure may differ.", "known_errors": "In six cells of different compositions, r²SCAN's search went on with more starts at every O and about 70% more hops, but within its limits on which minima it pairs. That moved the barrier by at most 0.04 eV (3%), and D at 300 °C by at most 0.4 of a decade. An anneal by a learned potential, of 32 ps at up to 900 K, then led to a deeper site in two, by 0.12 and 0.18 eV (9 and 15% of the barrier, and about a decade in D), or in all six, by up to 0.5, if changes that span the cell count. In 14 cells the lowest site and the two weightiest saddles were converged again in a cell eight times as large, in r²SCAN at the lower cutoff and with no new search. The heights of 27 saddles moved by 0.12 eV (root mean square; 9% of the mean barrier), and by up to 0.3, while 1 didn't converge. None of those cells was of lowered density. Some of a site's depth in a hybrid may be a gain of the film's that r²SCAN lacks. The remaining tests were of single hops in such films. At the full cutoff and with opposite finite differences, 12 hops' r²SCAN prefactors moved by 0.08 of a decade (root mean square; 20%), but the harmonic approximation itself wasn't tested. At the same structures, 31 r²SCAN barriers differed in VASP by 0.05 eV (root mean square; 6%). Against the RPA at the same structures, 36 barriers of defects with H were on average 12% lower in r²SCAN, and 7 to 8% in HSE06 and DD-PBE0, while HISS's scattered by 12%. For 24 of bare vacancies, the root mean square difference was 5% in HSE06 and DD-PBE0, 10% in r²SCAN and 14% in HISS.", "lab_check": "For H⁺ in crystalline In₂O₃, HSE06's diffusivity at 450 °C was 6 times the measured one, within our bar of 30 times, but its activation energy was 44% (0.21 eV) too high, which misses our bar of 25%. In amorphous InGaZnO₄, HSE06's diffusivity (a geometric mean of eight cells) was off from four measured ones by a factor of 12 (from the logarithms' root mean square), within the bar of 30, being about 12 times too low at 100 °C and 19 times too high at 400. Its activation energy was 54% (0.44 eV) over the slope through those four, which misses the bar of 25%, and the other methods' were 46 to 68% over. The search was widened after the first comparison, in which HSE06 had a factor of 14 and 61%. The four are from one study, by way of a later paper's figure, of films rich in H whose ratio we took to be 1:1:1, and don't lie on one line: deuterium's slope up to 200 °C is 0.89 eV, and H's from 300 °C is 1.29. In crystalline ZnO, where we set no bar as measured slopes disagree, HSE06's diffusivity at 300 °C was about 85 times two measured ones, which traps may lower. Models of films' anneals and transistors' drift that were built on like calculations have missed their tests against measurements.", "cell": {"name": "cell 4", "atoms": "In24 Zn48 O84", "side_Å": 12.48, "film's_density_g/cm³": 6.17, "defects_per_cm³": "5e+20"}, "search": "384 relaxations and 368 tried hops (8 of them in the last stage) gave 339 minima and 269 saddles that were kept. Of those, 7 sites and 15 tops were converged at 540 eV and kept, which in r²SCAN at 300 °C have 97% of the defect's time and 54% of the resistance. The main ones are given.", "lowest_sites": [{"site": "O 154 (InZn3)", "hydrogen": [{"nearest_O_Å": 0.989, "next_O_Å": 1.89, "between_those_O_Å": 2.86, "nearest_O's_metals": "Zn at 2.11 Å (5 O), Zn at 2.13 Å (4 O), In at 2.31 Å (5 O)", "Bader_charge_e": 0.6}], "film's_change": {"furthest_move": "Zn by 1.14 Å", "move_over_0.5_Å": "1 Zn", "bonds_broken": "1 Zn–O", "bonds_made": "1 Zn–O"}, "over_the_lowest_eV": {"r²SCAN": 0.0, "HSE06": 0.0, "DD-PBE0": 0.0, "HISS": 0.0, "HSE06, relaxed": 0.0}, "share_of_the_defect's_time_in_r²SCAN": {"100 °C": "7%", "400 °C": "6%"}}, {"site": "O 95 (In2Zn)", "hydrogen": [{"nearest_O_Å": 1.024, "next_O_Å": 1.55, "between_those_O_Å": 2.57, "nearest_O's_metals": "Zn at 2.05 Å (4 O), In at 2.16 Å (5 O), In at 2.25 Å (6 O)", "Bader_charge_e": 0.61}], "film's_change": {"furthest_move": "O by 0.27 Å"}, "over_the_lowest_eV": {"r²SCAN": 0.01, "HSE06": 0.07, "DD-PBE0": 0.07, "HISS": 0.16, "HSE06, relaxed": 0.05}, "share_of_the_defect's_time_in_r²SCAN": {"100 °C": "38%", "400 °C": "29%"}}, {"site": "O 95 (In2Zn)", "hydrogen": [{"nearest_O_Å": 1.02, "next_O_Å": 1.57, "between_those_O_Å": 2.58, "nearest_O's_metals": "Zn at 2.04 Å (4 O), In at 2.18 Å (5 O), In at 2.25 Å (6 O)", "Bader_charge_e": 0.61}], "film's_change": {"furthest_move": "Zn by 0.67 Å", "move_over_0.5_Å": "1 Zn", "bonds_broken": "1 Zn–O", "bonds_made": "1 Zn–O"}, "over_the_lowest_eV": {"r²SCAN": 0.02, "HSE06": 0.09, "DD-PBE0": 0.09, "HISS": 0.17, "HSE06, relaxed": 0.07}, "share_of_the_defect's_time_in_r²SCAN": {"100 °C": "40%", "400 °C": "36%"}}], "lowest_way_across_in_r²SCAN": {"steps": 21, "sites": "O 120 (Zn4), O 83 (InZn2), O 143 (In2Zn2), O 76 (In2Zn2), O 132 (In2Zn2), O 110 (In2Zn2), O 125 (Zn4), O 120 (Zn4)"}, "limiting_steps": [{"step": "the proton turns on its O", "top": "a saddle", "sites": ["InZn3"], "H_moves_Å": 1.61, "film's_change": {"furthest_move": "O by 0.41 Å"}, "hydrogen": [{"nearest_O_Å": 0.962, "next_O_Å": 2.28, "between_those_O_Å": 2.92, "nearest_O's_metals": "Zn at 1.97 Å (4 O), Zn at 1.99 Å (4 O), Zn at 2.02 Å (4 O)", "Bader_charge_e": 0.56}], "atoms_within_3.5_Å_of_the_moving_H_xyz": "H 0.00 0.00 0.00; O -0.47 -0.55 -0.63; O -0.32 2.25 0.18; Zn -2.32 -0.47 0.18; In 1.60 1.77 0.63; Zn -0.57 0.20 -2.45; Zn -0.52 -2.49 -0.20; O 1.37 0.54 2.27; O -2.04 0.58 1.81; O 0.40 -2.48 1.59; Zn -0.43 0.30 2.95; O 1.44 0.35 -2.84; O 2.85 -1.61 -0.04; Zn 1.93 -1.47 2.27; Zn 2.92 -0.44 -1.63; O -2.46 -2.45 -0.18; O 3.16 1.34 -0.62", "imaginary_wavenumber_cm⁻¹": 133, "over_the_lowest_site_eV": {"r²SCAN": 1.02, "HSE06": 1.04, "DD-PBE0": 1.04, "HISS": 1.07, "HSE06, relaxed": 1.04}, "prefactor_from_r²SCAN's_lowest_site_THz": {"100 °C": 12.0, "200 °C": 13.0, "300 °C": 14.0, "400 °C": 15.0}, "share_of_the_network's_resistance_in_r²SCAN": {"100 °C": "13%", "400 °C": "7%"}}, {"step": "the proton moves to another O", "top": "a saddle", "sites": ["InZn2", "In2Zn2"], "H_moves_Å": 2.68, "film's_change": {"furthest_move": "Zn by 1.03 Å", "move_over_0.5_Å": "1 Zn", "bonds_broken": "1 Zn–O", "bonds_made": "1 Zn–O"}, "hydrogen": [{"nearest_O_Å": 1.224, "next_O_Å": 1.25, "between_those_O_Å": 2.4, "nearest_O's_metals": "Zn at 1.95 Å (4 O), Zn at 2.08 Å (4 O), In at 2.21 Å (5 O)", "Bader_charge_e": 0.6}], "atoms_within_3.5_Å_of_the_moving_H_xyz": "H 0.00 0.00 0.00; O 1.13 -0.44 0.14; O -0.97 0.69 0.39; Zn 0.42 0.08 1.88; Zn -0.47 2.34 -0.56; Zn 2.25 1.13 -0.64; O -1.00 -2.40 0.22; O 0.86 1.66 -1.91; In 1.01 -2.56 -0.49; Zn 0.88 -0.15 -2.67; O -1.12 -0.69 -2.70; In -2.95 0.63 1.18; Zn -1.49 -2.08 2.11; O 0.49 -1.70 2.81; In -2.31 -1.88 -1.48; O 1.41 -1.99 -2.41; O 0.58 1.50 3.10", "imaginary_wavenumber_cm⁻¹": 1142, "over_the_lowest_site_eV": {"r²SCAN": 1.3, "HSE06": 1.37, "DD-PBE0": 1.37, "HISS": 1.49, "HSE06, relaxed": 1.36}, "prefactor_from_r²SCAN's_lowest_site_THz": {"100 °C": 13000.0, "200 °C": 4300.0, "300 °C": 2300.0, "400 °C": 1600.0}, "share_of_the_network's_resistance_in_r²SCAN": {"100 °C": "12%", "400 °C": "9%"}}, {"step": "the proton moves to another O", "top": "a saddle", "sites": ["Zn3", "In2Zn"], "H_moves_Å": 3.01, "film's_change": {"furthest_move": "In by 0.20 Å"}, "hydrogen": [{"nearest_O_Å": 1.168, "next_O_Å": 1.3, "between_those_O_Å": 2.46, "nearest_O's_metals": "Zn at 2.03 Å (5 O), In at 2.16 Å (5 O), In at 2.21 Å (5 O)", "Bader_charge_e": 0.58}], "atoms_within_3.5_Å_of_the_moving_H_xyz": "H 0.00 0.00 0.00; O -0.18 -0.84 0.80; O -0.02 0.86 -0.97; Zn -1.12 1.67 0.69; In -1.76 -1.35 -0.66; Zn 1.72 1.52 -0.38; In 1.33 -2.12 -0.06; O 2.55 -0.33 -0.27; O -2.54 0.51 -0.08; Zn 0.45 -0.10 -2.55; O 0.00 -1.95 -1.75; O 0.80 2.32 1.15; Zn -0.93 -0.56 2.66; O -1.23 1.44 2.78", "imaginary_wavenumber_cm⁻¹": 804, "over_the_lowest_site_eV": {"r²SCAN": 1.14, "HSE06": 1.2, "DD-PBE0": 1.2, "HISS": 1.29, "HSE06, relaxed": 1.2}, "prefactor_from_r²SCAN's_lowest_site_THz": {"100 °C": 140.0, "200 °C": 63.0, "300 °C": 39.0, "400 °C": 28.0}, "share_of_the_network's_resistance_in_r²SCAN": {"100 °C": "7%", "400 °C": "5%"}}, {"step": "the proton turns on its O", "top": "a saddle", "sites": ["Zn4"], "H_moves_Å": 0.95, "film's_change": {"furthest_move": "Zn by 0.71 Å", "move_over_0.5_Å": "2 Zn", "bonds_broken": "1 In–O and 2 Zn–O", "bonds_made": "1 In–O and 2 Zn–O"}, "hydrogen": [{"nearest_O_Å": 0.966, "next_O_Å": 2.47, "between_those_O_Å": 2.92, "nearest_O's_metals": "Zn at 2.00 Å (4 O), Zn at 2.06 Å (4 O)", "Bader_charge_e": 0.55}], "atoms_within_3.5_Å_of_the_moving_H_xyz": "H 0.00 0.00 0.00; O -0.35 0.38 -0.82; Zn 2.00 1.03 0.27; Zn -2.11 -1.07 0.50; O 0.75 1.84 1.46; O 2.03 -0.81 1.17; Zn -1.11 2.20 -0.45; O -0.70 -2.41 0.45; Zn -0.14 -0.81 -2.49; Zn 0.40 -1.81 1.98; O -2.51 0.09 1.99", "imaginary_wavenumber_cm⁻¹": 118, "over_the_lowest_site_eV": {"r²SCAN": 1.12, "HSE06": 1.2, "DD-PBE0": 1.2, "HISS": 1.33, "HSE06, relaxed": 1.2}, "prefactor_from_r²SCAN's_lowest_site_THz": {"100 °C": 64.0, "200 °C": 63.0, "300 °C": 63.0, "400 °C": 64.0}, "share_of_the_network's_resistance_in_r²SCAN": {"100 °C": "7%", "400 °C": "2%"}, "sets_the_barrier_in": ["r²SCAN"]}, {"step": "the proton moves to another O, with its O–H bond whole at the top", "top": "a saddle", "sites": ["In2Zn2", "In2Zn2"], "H_moves_Å": 1.54, "film's_change": {"furthest_move": "In by 0.76 Å", "move_over_0.5_Å": "1 In and 1 O", "bonds_broken": "1 In–O and 1 Zn–O", "bonds_made": "1 In–O and 1 Zn–O"}, "hydrogen": [{"nearest_O_Å": 1.018, "next_O_Å": 1.66, "between_those_O_Å": 2.67, "nearest_O's_metals": "Zn at 1.94 Å (4 O), In at 2.14 Å (5 O)", "Bader_charge_e": 0.62}], "atoms_within_3.5_Å_of_the_moving_H_xyz": "H 0.00 0.00 0.00; O -0.32 0.66 -0.70; O 0.25 -1.20 1.11; Zn 0.79 -1.52 -1.28; Zn -2.18 0.65 -0.16; O 2.28 -0.33 -0.54; O 0.59 2.10 1.61; In 2.11 1.76 0.21; In 2.33 -1.02 1.59; O -0.96 -2.26 -1.74; In -0.25 1.46 -2.68; O -2.86 -1.05 0.44; In -1.64 -1.40 2.21; Zn -0.67 3.03 0.26; O -2.26 2.05 1.21; Zn -1.05 1.82 2.75", "imaginary_wavenumber_cm⁻¹": 38, "over_the_lowest_site_eV": {"r²SCAN": 1.1, "HSE06": 1.24, "DD-PBE0": 1.24, "HISS": 1.41, "HSE06, relaxed": 1.23}, "prefactor_from_r²SCAN's_lowest_site_THz": {"100 °C": 150.0, "200 °C": 110.0, "300 °C": 89.0, "400 °C": 77.0}, "share_of_the_network's_resistance_in_r²SCAN": {"100 °C": "3%", "400 °C": "1%"}, "sets_the_barrier_in": ["DD-PBE0"]}, {"step": "the proton turns on its O", "top": "a saddle", "sites": ["In2Zn3"], "H_moves_Å": 2.76, "film's_change": {"furthest_move": "O by 0.97 Å", "move_over_0.5_Å": "1 O and 1 Zn", "bonds_broken": "1 In–O and 2 Zn–O", "bonds_made": "1 In–O and 1 Zn–O"}, "hydrogen": [{"nearest_O_Å": 0.968, "next_O_Å": 2.06, "between_those_O_Å": 2.91, "nearest_O's_metals": "Zn at 2.11 Å (5 O), In at 2.20 Å (5 O), In at 2.22 Å (5 O)", "Bader_charge_e": 0.57}], "atoms_within_3.5_Å_of_the_moving_H_xyz": "H 0.00 0.00 0.00; O -0.52 -0.28 -0.77; O -0.07 0.48 2.00; Zn 0.00 1.95 0.70; Zn 0.33 -1.31 1.64; O 1.64 1.68 -0.40; Zn 0.82 -0.55 -2.38; O 2.03 -1.47 0.71; In -1.54 1.18 -2.06; Zn 2.77 0.48 0.69; In -1.69 -2.12 -1.17; O -1.59 2.49 -0.46; O 0.30 -2.44 -1.91; O -2.52 -1.75 1.51; O 0.23 1.28 -3.16", "imaginary_wavenumber_cm⁻¹": 290, "over_the_lowest_site_eV": {"r²SCAN": 1.3, "HSE06": 1.32, "DD-PBE0": 1.32, "HISS": 1.31, "HSE06, relaxed": 1.3}, "prefactor_from_r²SCAN's_lowest_site_THz": {"100 °C": 19.0, "200 °C": 19.0, "300 °C": 20.0, "400 °C": 20.0}, "share_of_the_network's_resistance_in_r²SCAN": {"100 °C": "0%", "400 °C": "0%"}, "sets_the_barrier_in": ["HISS"]}, {"step": "the proton moves to another O", "top": "a saddle", "sites": ["InZn3", "InZn3"], "H_moves_Å": 2.92, "film's_change": {"furthest_move": "Zn by 0.98 Å", "move_over_0.5_Å": "2 Zn", "bonds_broken": "2 Zn–O", "bonds_made": "2 Zn–O"}, "hydrogen": [{"nearest_O_Å": 1.195, "next_O_Å": 1.2, "between_those_O_Å": 2.39, "nearest_O's_metals": "Zn at 1.99 Å (4 O), Zn at 2.02 Å (4 O), In at 2.14 Å (6 O)", "Bader_charge_e": 0.62}], "atoms_within_3.5_Å_of_the_moving_H_xyz": "H 0.00 0.00 0.00; O 1.11 -0.25 -0.35; O -1.14 0.13 0.34; Zn -1.25 -0.33 -1.63; Zn 1.47 1.49 0.62; Zn 1.69 -1.04 1.38; In -1.63 -1.85 1.15; O 1.28 0.66 2.40; O -0.72 1.37 -2.43; O 0.34 2.86 0.01; O -1.55 -2.21 -1.20; O 0.37 -2.34 1.81; Zn -2.95 0.84 0.68; In 2.93 -0.29 -1.48; Zn -0.58 0.89 3.17", "imaginary_wavenumber_cm⁻¹": 562, "over_the_lowest_site_eV": {"r²SCAN": 1.15, "HSE06": 1.23, "DD-PBE0": 1.24, "HISS": 1.4, "HSE06, relaxed": 1.22}, "prefactor_from_r²SCAN's_lowest_site_THz": {"100 °C": 8700.0, "200 °C": 3600.0, "300 °C": 2100.0, "400 °C": 1400.0}, "share_of_the_network's_resistance_in_r²SCAN": {"100 °C": "0%", "400 °C": "0%"}, "sets_the_barrier_in": ["HSE06", "HSE06, relaxed"]}], "long-range_barrier_eV": {"r²SCAN": 1.12, "HSE06": 1.23, "DD-PBE0": 1.24, "HISS": 1.31, "HSE06, relaxed": 1.22}, "its_range_across_methods": {"eV": 0.2, "percent_of_their_mean": 16}, "that_barrier_plus_the_lowest_site's_formation_energy_eV": {"r²SCAN": -0.26, "HSE06": -0.05, "DD-PBE0": 0.25, "HISS": 0.26, "HSE06, relaxed": 0.0}, "level_(+1/−1)_between_the_lowest_forms,_with_H⁻_alone_at_−1,_from_the_conduction_edge_eV": {"r²SCAN": 1.25, "HSE06": 1.13, "DD-PBE0": 0.83, "HISS": 0.84, "HSE06, relaxed": 1.09}, "that_level_with_the_lower_of_H⁻_and_a_hydroxyl_beside_two_trapped_electrons_eV": {"r²SCAN": 0.96, "HSE06": 0.82, "DD-PBE0": 0.53, "HISS": 0.59, "HSE06, relaxed": 0.77}, "methods_agree_on_that_one's_sign": true, "note_on_it": "In r²SCAN it rests on a shallow trap, whose electrons the band may take in a larger cell.", "diffusivity": {"100 °C": {"log10_of_D_in_cm²/s": {"r²SCAN": -16.3, "HSE06": -16.5, "DD-PBE0": -16.5, "HISS": -17.5, "HSE06, relaxed": -16.6}, "range_in_decades": 1.2, "log10_of_D_at_the_edge": "the same", "proton's_over_deuteron's_in_r²SCAN": 1.4}, "200 °C": {"log10_of_D_in_cm²/s": {"r²SCAN": -13.2, "HSE06": -13.3, "DD-PBE0": -13.3, "HISS": -14.0, "HSE06, relaxed": -13.4}, "range_in_decades": 0.8, "log10_of_D_at_the_edge": "the same", "proton's_over_deuteron's_in_r²SCAN": 1.3}, "300 °C": {"log10_of_D_in_cm²/s": {"r²SCAN": -11.2, "HSE06": -11.2, "DD-PBE0": -11.3, "HISS": -11.7, "HSE06, relaxed": -11.3}, "range_in_decades": 0.5, "log10_of_D_at_the_edge": "the same", "proton's_over_deuteron's_in_r²SCAN": 1.3}, "400 °C": {"log10_of_D_in_cm²/s": {"r²SCAN": -9.8, "HSE06": -9.8, "DD-PBE0": -9.8, "HISS": -10.1, "HSE06, relaxed": -9.9}, "range_in_decades": 0.4, "log10_of_D_at_the_edge": "the same", "proton's_over_deuteron's_in_r²SCAN": 1.3}}, "Arrhenius_fit_of_D": {"activation_energy_eV": {"r²SCAN": 1.09, "HSE06": 1.11, "DD-PBE0": 1.11, "HISS": 1.23, "HSE06, relaxed": 1.11}, "log10_of_D0_in_cm²/s": {"r²SCAN": -1.6, "HSE06": -1.5, "DD-PBE0": -1.5, "HISS": -0.9, "HSE06, relaxed": -1.5}}, "notes": ["The defect was undone at 73 minima of charge +1, and the film gained under 0.05 eV at each."], "run_times": ["rough r²SCAN relaxations of a search, in our DFT code, 72 runs (156 atoms): 7 to 26 s each on one H200.", "rough r²SCAN searches for saddles, from guesses or nudged elastic bands, with their descents, in our DFT code, 120 runs (157 atoms): 24 to 100 s each on one H200.", "rough r²SCAN searches for saddles, from guesses or nudged elastic bands, with their descents, in our DFT code, 8 runs (157 atoms): 60 to 237 s each on 8 vCPUs (AMD EPYC, Intel Xeon).", "rough r²SCAN relaxations of a search, in our DFT code, 7 runs (156 atoms): 42 to 92 s each on 8 vCPUs (AMD EPYC, Intel Xeon).", "r²SCAN relaxation and single point, in our DFT code, 7 runs (157 atoms): 14 to 20 s each on one H200.", "single points in HSE06, DD-PBE0, HISS, with the search for lower states, in our DFT code, 19 runs (157 atoms): 34 to 64 s each on one H200.", "HSE06 relaxation and single point, in our DFT code, 7 runs (157 atoms): 19 to 31 s each on one H200.", "the whole cell's rough r²SCAN force constants, by finite differences, in our DFT code, 19 runs (157 atoms): 102 to 157 s each on one H200.", "r²SCAN saddle search and single point, in our DFT code, 12 runs (157 atoms): 12 to 23 s each on one H200.", "HSE06 saddle search and single point, in our DFT code, 12 runs (157 atoms): 21 to 41 s each on one H200.", "the molecule H₂ in each method, in our DFT code (2 atoms): 80 s on one H200.", "r²SCAN saddle search and single point, in our DFT code, 3 runs (157 atoms): 207 to 294 s each on 8 vCPUs (AMD EPYC, Intel Xeon).", "single points in HSE06, DD-PBE0, HISS, with the search for lower states, in our DFT code, 3 runs (157 atoms): 36 to 57 s each on one H100.", "HSE06 saddle search and single point, in our DFT code, 3 runs (157 atoms): 29 to 56 s each on one H100.", "the whole cell's rough r²SCAN force constants, by finite differences, in our DFT code, 3 runs (157 atoms): 117 to 136 s each on one H100."]}